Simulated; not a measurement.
{"formula": "BaZnGa", "space_group": "P-1", "property": "Bader charges", "method": {"name": "r²SCAN, with Bader's analysis of the density", "program": "our DFT code", "known_error": "In our tests on over 100 crystals, our DFT code's and VASP's mean charges of an element differed by 0.01 e in the median, and by about 0.3 e at most, in perchlorates, where our DFT code's match a calculation with all the electrons."}, "notes": ["A Bader charge is not an oxidation state: in a salt it's usually smaller, and in an alloy it also counts how the atoms share the space.", "Our own script averages the atoms' charges, and gives any maximum of the density on a bond between two like atoms of a non-metal or metalloid to those atoms.", "Electrons between the atoms, as in an electride, count as an atom's unless the density has a maximum there."], "values": {"mean_charges_e": {"Ba": 1.21, "Zn": -0.51, "Ga": -0.7}, "mean_basin_volumes_Å3": {"Ba": 31.3, "Zn": 26.1, "Ga": 29.1}}, "structure": {"cell": {"a": 4.57, "b": 6.422, "c": 6.491, "alpha": 102.27, "beta": 102.63, "gamma": 104.15}, "sites": [["Ba", "2i", 0.2492, 0.322, 0.1915], ["Zn", "2i", 0.4659, 0.1028, 0.6984], ["Ga", "2i", 0.019, 0.7929, 0.3755]], "relaxed_in": "r²SCAN", "starting_structure": "a calculated one from the Alexandria database"}, "ground_state": {"method": "r²SCAN", "program": "our DFT code", "energy_above_hull_meV_per_atom": 28, "magnetic_order": "none"}, "run_times": {"this_property": ["Our DFT code, r²SCAN single point with Bader charges (6 atoms, 539 k-points): 17 s on 16 vCPUs (Intel Xeon)."]}}